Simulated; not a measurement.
{"defect": "In in place of Al", "place": "4.5 Å into the amorphous Al₂O₃ from interface 2, amorphous InGaZnO₄ over amorphous Al₂O₃", "stack": "amorphous Al₂O₃ on amorphous InGaZnO₄", "series": ["In on the Al site of amorphous Al₂O₃ in a stack of amorphous Al₂O₃ on amorphous InGaZnO₄, by its depth at interface 2, amorphous InGaZnO₄ over amorphous Al₂O₃"], "model": "The clean cell has 270 atoms and is 11.0 × 11.0 Å in the plane. It repeats 14 Å of amorphous InGaZnO₄ and 11 Å of amorphous Al₂O₃, with no vacuum. The periodic stack has 14 Å of amorphous InGaZnO₄ and 11 Å of amorphous Al₂O₃, with two abrupt interfaces and no hydrogen. Both glasses were melted and quenched together, with walls to keep their cations from mixing, on the learned potential NEP89, and then annealed on the learned potential PET-MAD, while a restraint kept the layers from polarising along the normal. This one was chosen from 8 that r²SCAN relaxed, by their energies, gaps, built-in fields and odd coordinations. r²SCAN aged it by keeping whichever of 630 local disturbances lowered it, and relaxed its atoms and its period at a fixed area. The disorder of so small a cell leaves a built-in field of about 0.4 V/nm in the amorphous InGaZnO₄, in r²SCAN. It is one model of many possible local structures.", "method": "Plane-wave PAW DFT in our DFT code, with waves that fade out about a cutoff of 510 eV and end at 561, the one k-point (¼, ¼, ¼) and 0.01 eV of Gaussian smearing. The meta-GGA r²SCAN and the screened hybrid HSE06 each relaxed all the atoms, at a fixed lattice. The learned potential PET-MAD, which knows no charge, relaxed 42 starts near this site and proposed 8 forms. Rough neutral single points, and then the relaxed states' orbitals, suggested which charges could be stable with the Fermi level between about 0.0 and 4.2 eV on HSE06's scale below. No charge past ±4 was tried, nor past ±2 in a cell that differs from the clean one only by an O atom or an added H. r²SCAN relaxed the likeliest forms, and some that were built by rule, with the charge 0 or −1. In each charge that it held, it also relaxed any new form among the lowest two that another learned potential found from those forms and 32 or more distortions. That search had two rounds, whose starts and forms are counted together, repeats included. The second had more and other distortions, and handed up to twice as many forms to r²SCAN. HSE06 relaxed the lowest of them and further starts, with the charge 0 or −1. Each charge's lowest state was then solved again, in every functional, with a free spin and a search for lower electronic states. A charge counts only if it stays at the defect. Its periodic images are removed by this study's own solution of Komsa and Pasquarello's model, with a Gaussian charge and a fitted dipole between layers of calculated permittivity, lined up at the far atoms. As a check, HSE06 relaxed each state again in a cell of twice the area, without that search. A layer's band edges are calculated apart, in the same functional on a k-mesh, and lined up by the potential at its inner atoms. They are the bulk material's, and lack a thin layer's confinement, though a monolayer's are those of the lone sheet. A crystal's have r²SCAN's shift from spin–orbit coupling, which nothing else has, and a glass's lie in the tails of its bands. No energy has vibrations or temperature.", "known_errors": "Against 10 measured levels of dangling bonds at Si and SiC under SiO₂, HSE06 was 0.58 eV off on average (28% of the gap). That failed our check, as it did no better between like cases than predicting no change. On Si its +1/0 levels were on average 0.31 eV too low (28%), and its 0/−1 levels 0.13 eV too high (12%). On SiC those of a C adatom over a second-layer C, which may not be the measured centre, were 2.01 eV too high (62%). Against 46 measured levels of main-group defects in bulk crystals, placed in the middle of such stacks' channels, HSE06 gave a value for 43, and was 0.13 eV off on average (7% of the gap). That missed our marks, but beat predicting no change between like cases. Against 24 measured levels of transition metals placed likewise, HSE06 was 0.18 eV off on average (13% of the gap). That passed our check. Against 9 measured levels in insulators, which are less surely assigned, HSE06 gave a value for 7, and was 0.54 eV off on average (8% of the insulator's calculated gap), mostly too low. That missed our marks, but beat predicting no change between like cases. Against 36 measured valence offsets at insulators, HSE06 was 0.73 eV off on average (36% of their size), mostly too low. That missed our marks, but beat predicting no change between like cases. HSE06's isotropic hyperfine couplings were a median of 22% from 9 measured ones. That missed our marks, but beat predicting no change between like cases. This stack's HSE06 barrier for holes from amorphous InGaZnO₄ into amorphous Al₂O₃, as a mean over its interfaces, is 1.21 eV (127%) under one laboratory's measurement, and has the opposite sign, so which side's band edge is the higher is probably wrong here. A 4×4 k-mesh moved r²SCAN's formation energies of seven defects by up to 0.03 eV (about 1%) in a stack on Si that is 12 Å wide, and a Si vacancy's by 0.18 eV (about 5%) in one of 11 Å. The search for forms had one round unless the method says two, and it can miss a lower one, above all in a glass. After one round, a harder search put some charge over 0.1 eV lower in r²SCAN in 18 of 70 random defects, by 0.55 eV on average (19% of those formation energies) and up to 1.3. After two, a third round did so in 8 of 50 others, by 0.47 eV on average (23% of those formation energies) and up to 1.0. A state with fewer than two unpaired electrons had our DFT code's light search for lower electronic states, and its standard one lowered none of 180 such states. In 139 defects, VASP's r²SCAN levels on the same structures differed by 0.02 eV on average (0.8% of the first layer's HSE06 gap).", "notes": ["In a cell of twice the area, charge 0 relaxed to other bonds, which is part of its change there.", "None of the other charges that were tried gave HSE06 a deep level in that range. This cell can't show a shallow level.", "The defect may have further levels in its own layer's wider gap, since a charge whose orbital lies in the bands of amorphous InGaZnO₄ can't be kept on it here.", "In HSE06 the valence band of amorphous Al₂O₃ reaches into the gap of amorphous InGaZnO₄, to 0.29 eV, so a level or a Fermi level under that lies in that band."], "conventions": "Edges, levels and orbitals count from each functional's own valence edge of amorphous InGaZnO₄, where that layer comes nearest to the defect. A formation energy has the Fermi level there, and exchanges atoms with tetragonal In and fcc Al. A solid element has its r²SCAN structure, a dense k-mesh, and no spin unless it's Cr, Mn, Fe, Co or Ni. A hybrid's energy for a metal is a doubtful zero, as the program often warned there of an unstable state, and its search lowered Co and Ni by 0.1 to 0.3 eV an atom. Atoms keep their numbers in the clean stack. The near atoms' places count from the defect's centre, with z across the layers. Each is at its periodic image nearest that, so a bond may cross the cell's edge. An IAO charge is an atom's charge in our DFT code's intrinsic atomic orbitals.", "the_site_in_the_clean_stack_in_HSE06": {"atoms": [{"atom": "Al151", "bonds_angstrom": ["O 1.807", "O 1.831", "O 1.838", "O 1.892", "O 1.954"], "iao_charge": 1.32}]}, "band_edges_eV": {"HSE06": {"amorphous InGaZnO₄": {"valence": 0.0, "conduction": 2.62}, "amorphous Al₂O₃": {"valence": 0.29, "conduction": 5.73}}, "HISS": {"amorphous InGaZnO₄": {"valence": 0.0, "conduction": 3.55}, "amorphous Al₂O₃": {"valence": 0.23, "conduction": 6.73}}, "TASK": {"amorphous InGaZnO₄": {"valence": 0.0, "conduction": 2.47}, "amorphous Al₂O₃": {"valence": 0.2, "conduction": 6.31}}, "r²SCAN": {"amorphous InGaZnO₄": {"valence": 0.0, "conduction": 1.51}, "amorphous Al₂O₃": {"valence": 0.26, "conduction": 4.64}}}, "lowest held charges as the Fermi level rises through the gap of amorphous InGaZnO₄": {"HSE06": ["0"], "HISS": ["0"], "TASK": ["0"], "r²SCAN": ["0"]}, "charge_states": [{"charge": "0", "formation_energy_eV": {"HSE06": 4.22, "HISS": 4.22, "r²SCAN": 4.08}, "in_HSE06": {"net_spin_moment_mu_B": 0, "atoms": [{"atom": "In271", "bonds_angstrom": {"O217": 2.021, "O236": 2.039, "O139": 2.079, "O125": 2.11, "O73": 2.318}, "iao_charge": 1.33}, {"atom": "O79", "bonds_angstrom": {"Al154": 1.754, "Al161": 1.809, "Al156": 1.883}, "bond_angles_degrees": [98.9, 129.5, 130.8], "iao_charge": -0.89, "iao_charge_in_the_clean_stack": -0.87}, {"atom": "Al174", "bonds_angstrom": {"O196": 1.724, "O217": 1.754, "O270": 1.77, "O98": 1.842}, "bond_angles_degrees": [89.1, 108.0, 109.4, 110.2, 112.2, 122.7], "iao_charge": 1.35, "iao_charge_in_the_clean_stack": 1.33}, {"atom": "Al161", "bonds_angstrom": {"O217": 1.764, "O71": 1.777, "O79": 1.809, "O244": 1.819}, "bond_angles_degrees": [86.9, 96.8, 100.1, 112.5, 116.8, 140.7], "iao_charge": 1.38, "iao_charge_in_the_clean_stack": 1.35}, {"atom": "O255", "bonds_angstrom": {"Al191": 1.715, "Al175": 1.733}, "bond_angles_degrees": [122.6], "iao_charge": -0.92, "iao_charge_in_the_clean_stack": -0.88}, {"atom": "Al162", "bonds_angstrom": {"O222": 1.778, "O123": 1.794, "O207": 1.8, "O212": 1.811}, "bond_angles_degrees": [84.8, 86.7, 112.9, 112.9, 119.8, 140.7], "iao_charge": 1.35, "iao_charge_in_the_clean_stack": 1.33}, {"atom": "O269", "bonds_angstrom": {"Al170": 1.727, "Al144": 1.749, "Al165": 2.009}, "bond_angles_degrees": [96.2, 128.7, 134.1], "iao_charge": -0.9, "iao_charge_in_the_clean_stack": -0.91}], "new_bonds_angstrom": {"O73–In271": 2.32, "O125–In271": 2.11, "O139–In271": 2.08, "Al165–O269": 2.01, "O217–In271": 2.02, "O236–In271": 2.04}, "broken_bonds_angstrom": {"O79–Al174": 2.44, "Al161–O255": 2.71, "Al162–O269": 2.63}, "largest_move_of_a_host_atom_angstrom": {"within 5 Å": 0.47, "beyond": 0.56}, "included_correction_for_periodic_images_eV": 0.0, "near_atoms_angstrom": {"In271": [0.0, 0.0, 0.0], "O217": [1.25, -1.29, -0.93], "O236": [1.39, 1.43, 0.39], "O139": [-1.54, 0.87, 1.1], "O125": [-1.6, -0.82, -1.11], "O73": [0.25, -0.77, 2.17], "O233": [-0.33, 2.05, -1.48], "Al166": [-0.84, 0.54, 2.64], "Al175": [-2.15, -2.05, 0.0], "O255": [-0.76, -2.79, 0.72], "Al174": [2.35, -0.55, -2.08], "Al150": [1.46, 2.56, -1.29], "O270": [1.83, 1.1, -2.42], "Al141": [-1.17, 3.09, -0.21], "Al161": [1.68, -2.93, -0.45], "Al142": [-3.32, 0.8, 0.67], "Al160": [1.7, -1.69, 2.53], "O123": [-3.32, -1.17, 1.0], "O244": [2.42, -2.61, 1.18], "O98": [1.82, -1.04, -3.77], "O79": [2.8, -2.94, -1.87], "O196": [4.07, -0.61, -1.89], "Al191": [-0.88, -4.08, 1.85], "O71": [1.1, -4.6, -0.63], "O207": [-4.88, 0.23, -0.21], "Al162": [-5.03, -1.4, 0.54], "Al154": [2.49, -3.16, -3.58], "O222": [4.87, -1.43, 1.93], "Al165": [4.18, -3.29, 1.32], "O212": [4.88, -2.64, -0.21], "Al156": [4.61, -2.41, -1.97], "Al144": [-3.79, -4.51, 0.42], "O269": [-4.9, -3.81, 1.58], "Al170": [-4.88, -3.62, 3.29]}}, "change of HSE06's formation energy in a cell of twice the area, eV": 0.01, "higher_forms_without_the_electronic_search": {"r²SCAN": [{"eV_higher": 0.45, "net_spin_moment_mu_B": 0, "new_bonds_angstrom": {"O73–In271": 2.49, "O123–Al166": 1.82, "O125–In271": 2.14, "O139–In271": 2.06, "O217–In271": 2.03, "O233–In271": 2.41, "O236–In271": 2.01}, "broken_bonds_angstrom": {"O123–Al142": 3.0, "Al166–O208": 3.42}}, {"eV_higher": 1.27, "net_spin_moment_mu_B": 0, "new_bonds_angstrom": {"In39–O117": 2.35, "O73–In271": 2.33, "O125–In271": 2.2, "O139–In271": 2.06, "Al146–O213": 2.16, "Al165–O269": 1.97, "Al166–O255": 1.91, "O217–In271": 2.06, "O233–In271": 2.5, "O236–In271": 2.02}, "broken_bonds_angstrom": {"In22–O65": 2.99, "In39–O72": 3.1, "O79–Al174": 2.5, "Al161–O255": 3.84, "Al162–O269": 2.87, "Al166–O208": 3.27}}]}}], "to_add_to_HSE06's_formation_energies_eV": {"with Al from amorphous Al₂O₃ that is in equilibrium with the element O": -7.49}, "charges_tried_and_not_held": {"HSE06": {"−1": "an electron lay in the stack's own empty states, wholly or in part"}, "r²SCAN": {"−1": "an electron lay in the stack's own empty states, wholly or in part"}}, "agreement_of_the_functionals": {"formation_energies_of_one_sign": "1 of 1"}, "run_times": ["r²SCAN relaxation in our DFT code, 8 runs (270 atoms): 71 to 259 s each on 16 vCPUs (AMD EPYC, Intel Xeon, Intel Xeon 6975P-C).", "search of the defect's forms with the learned potential PET-MAD, 2 runs (270 atoms): 265 to 346 s each on 16 vCPUs (AMD EPYC).", "r²SCAN single point with a search for lower states in our DFT code, 2 runs (270 atoms): 135 to 209 s each on 16 vCPUs (AMD EPYC, Intel Xeon).", "r²SCAN rough single points on the proposed forms in our DFT code (270 atoms): 236 s on 16 vCPUs (Intel Xeon).", "relaxations with a learned potential, and not DFT, 2 runs (270 atoms): 10 to 14 s each on one shared H100.", "HSE06 relaxation in our DFT code (270 atoms): 19 s on one H200.", "HSE06 single point with a search for lower states in our DFT code (270 atoms): 35 s on one H200.", "HSE06 relaxation in our DFT code (270 atoms): 353 s on 16 vCPUs (AMD EPYC).", "HSE06 relaxation in our DFT code (270 atoms): 559 s on 32 vCPUs (AMD EPYC).", "HSE06 single point with a search for lower states in our DFT code (270 atoms): 38 s on one H100.", "HISS single point with a search for lower states in our DFT code, 2 runs (270 atoms): 54 to 63 s each on one H100.", "TASK single point with a search for lower states in our DFT code (270 atoms): 13 s on one H100.", "TASK single point with a search for lower states in our DFT code (270 atoms): 129 s on 16 vCPUs (AMD EPYC).", "r²SCAN relaxation in our DFT code (270 atoms): 24 s on one H100.", "HSE06 relaxation in our DFT code (540 atoms): 555 s on 60 vCPUs (Intel Xeon).", "HSE06 relaxation in our DFT code (540 atoms): 59 s on one H100."]}